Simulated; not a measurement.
{"title": "Selective deposition: binding and first reactions of HfCp₂Me₂ [bis(cyclopentadienyl)dimethylhafnium] on bare cubic TaN(100), distorted", "notation": "A star marks what is bound to the surface. Cp is cyclopentadienyl and Me is methyl.", "series": [{"series": "Selective deposition: HfCp₂Me₂ [bis(cyclopentadienyl)dimethylhafnium] on each surface", "what_changes": "the surface"}, {"series": "Selective deposition: each precursor on bare cubic TaN(100), distorted", "what_changes": "the precursor"}], "method": {"slab": "The slab was cut from the bulk crystal, with 3 atomic layers. The lowest is held at the bulk's places. The best arrangements from annealing with the learned potential PET-MAD-S were at most 0.01 eV lower in DFT. For this record DFT relaxed all but the 32 held atoms of the slab's 96 (Ta₄₈N₄₈), in a periodic cell of 12.41 by 12.41 Å at 90° (1.54 nm²) that is 25 Å high.", "dft": "Plane-wave PAW DFT, with a cutoff of 510 eV (around which the plane waves fade out), a 3×3 mesh of k-points centred on Γ, Gaussian smearing of 0.2 eV and a dipole correction. Each gas is one molecule in a box, at the same cutoff. Structures were converged on r²SCAN+rVV10's own forces, to 0.03 eV/Å unless a doubt says otherwise, by our optimiser, in which a learned potential only chooses the next point. Each energy is then a single point with a search for lower electronic states, magnetic ones included. The values in optB88-vdW, rev-vdW-DF2 and RPBE are such single points on r²SCAN+rVV10's structures, and not those methods' own minima or saddles. RPBE has no dispersion term, so can put a state that dispersion binds, as it does a large adsorbed molecule, far too high.", "search_for_poses": "Poses of the whole molecule were proposed by the learned potential PET-MAD-S 1.6.0 and another learned potential, from 240 starts and by brief heating. DFT relaxed 6 of the lowest. The bound state is the lowest that stayed whole, of those and of the reactions' own starts, and a lower one may exist.", "search_for_reactions": "The sorts of reaction were chosen by rule, from the molecule's groups and the face's sites. Each was searched with the potential PET-MAD (PET-MAD-S 1.6, learned from r²SCAN without spin), with D3(BJ) added, from many docked starts at a few sites of each kind and from the lowest poses, by climbing from half-made bonds and by driving them. It would flatten this face, so its forces on the face's atoms were shifted to vanish at DFT's structure. DFT followed the likeliest paths of the likeliest sorts, going by their tops and by how firmly their products are held. A product is its own path's, and a lower one may lie at another site. A saddle has a negative curvature in DFT, and was followed down on both sides. No barrier was searched for between the gas, the bound state and a path's own start. A lower path, or another reaction altogether, may exist.", "warnings": "The optimiser's points go through the program's interface for dynamics, which can warn of a trajectory's energy whenever the search jumps to an unrelated structure. A real change of electronic state at a given structure shows against its single point, and is then listed as a doubt.", "states": "All of these are r²SCAN+rVV10's, unless a key names another method. An atom's number is its place in the cell, and a bonded neighbour is any atom within about 1.3 times the sum of the covalent radii, which at a saddle can be a mere contact. Energies count from the surface before the step, with any arriving gas far away. An imaginary wavenumber is from DFT's curvature along a direction that the optimiser's model gave, so its size is a lower limit. Atoms' moments are Hirshfeld's. Where a molecule has no bound empty level, its LUMO is a state of its box. A d band's centre is taken from 10 eV below the Fermi level to 5 eV above. The dipole is the whole cell's, and is positive where its positive end is on top. Lists of vibrations hold the other atoms still, and so can give a smaller imaginary one. Positions are those of the molecule and the atoms that hold it, with the vacuum along +z."}, "known_errors": ["This method's transition states missed our check against measurements: r²SCAN+rVV10 put 18 of 19, mostly of small molecules on silicon and metals, lower against the gas than experiments do, and was off by 0.38 eV on average (76% of their mean size, or 3.7 decades in a rate at 250 °C), and rev-vdW-DF2 by 0.30 eV (59%). A second check judged r²SCAN+rVV10's mean errors by pass marks that we fixed beforehand. Its measurements are mostly of small molecules, and its desorptions mostly of weakly bound ones, near 200 K. The 55 free-energy barriers to desorption from metals were 22% off, mostly too high, which passes, but is no better than guessing one value for all (rev-vdW-DF2 was 30% off, mostly too low, and misses). Without Au and Ag r²SCAN+rVV10's error is 32%, which would miss. The 31 on bare oxides and graphite were 18% off, which passes (rev-vdW-DF2 was 29% off, and misses). The 20 prefactors of desorption were 1.5 decades off, mostly too high, which only just passes, but is no better than guessing one value for all. The 16 free-energy barriers to a first reaction on metals were 26% off, mostly too low, which misses (rev-vdW-DF2 was 26% off, mostly too low, and misses). The 14 free-energy barriers to a layer's decomposition on metals were 51% off, mostly too high, which misses, and is no better than guessing one value for all (rev-vdW-DF2 was 50% off, and misses). The worst was four times too high, in a perfect layer that left its fragments no free site, and 3 more layers gave no value. The 10 chances that a precursor reacts at a collision were 4.2 decades off, too high in 8, which misses, and is no better than guessing one value for all (rev-vdW-DF2 was 4.0 decades off, too high in 8, and misses). About half of those references are our estimates from the dose that saturates a face, whereas the calculation is for its best site. The 12 chances that H₂ or CH₄ reacts at a collision with a metal were 1.6 decades off, too high in 12, which passes (rev-vdW-DF2 was 1.0 decades off, too high in 10, and passes). The 43 full layers' densities were 27% off, which misses. On metals the outcome was right for 42 of 43 molecules that react on heating, and 18 of 27 that leave whole, which misses. Another 5 of its slowest cases hadn't ended. No rate was checked for a precursor of Mo, Ru or Hf, on a native oxide, or for any precursor on a layer.", "In r²SCAN+rVV10, 39 bound states moved by 0.02 eV on average (1% of the binding), and by 0.2 eV at most. The tops of 34 fastest reactions moved by 0.11 eV (11% of the barrier): four were lower by 0.1 to 0.5 eV, and three were higher, the worst by 0.8 and 1.2 eV. Once a slower reaction's top fell by 0.5 eV, which made it the fastest. Both searches share their potentials and their rules for sites, so they can miss the same path.", "Outside the rates, energies are electronic ones, extrapolated to no smearing, with no zero-point, thermal or entropy terms and no spin–orbit coupling. They hold for this slab and coverage, and the slab's size wasn't varied for this case.", "The face is one ideal slab, without steps, defects or impurities other than any that its description names, and it carries one such molecule in each cell.", "These are calculated steps on ideal slabs, and no forecast of whether or where a film grows, even where the methods agree. A rule that we built on such steps called 22 of 50 published cases of selective deposition rightly (44%), where always saying “no selectivity” gets 25.", "The TaN(100) slab isn't in its lowest form. The values here count from the slab as it was prepared, unless they say otherwise. We didn't test whether a state has taken a lower form.", "Our TaN(100) has only three planes, which may be too few. "], "doubts": ["Real cubic TaN has vacancies. This perfect, thin slab distorts, which lifts one top N in four and lowers the energy by about 0.17 eV for each top Ta. That pattern is this cell's, not a measured one, and an adsorbate can change it.", "Some of these results are doubtful; see the notes after them."], "binding": {"value": {"quantity": "adsorption energy, which is negative where it binds. With its sign turned it's the barrier to desorption, if none lies in the way of adsorption", "eV": {"r²SCAN+rVV10": -1.22, "optB88-vdW": -1.13, "rev-vdW-DF2": -1.02, "RPBE": 0.47}, "agreement": "The slab's 3 methods with dispersion agree on the sign, and span 0.20 eV, or 16% of r²SCAN+rVV10's value. RPBE, without dispersion, has the opposite sign to r²SCAN+rVV10."}, "relaxed_poses_above_the_lowest_in_r²SCAN+rVV10_eV": "0.00 (it reacted), 0.04 (it reacted), 0.97, 1.01, 1.30, 1.51. These are the relaxations' own energies, before any search for a lower magnetic state.", "held_by": "2 bonds between its C and the face's Ta", "shortest_distances_Å": {"its C to the face's Ta": 2.72}, "states": {"the surface alone": {"bonded_neighbours_Å": {"Ta69": "N53 2.12, N81 2.15, N84 2.19, N85 2.20, N88 2.38"}, "bader_charges_e": {"Ta69": 1.82}, "moments_muB": {"cell": 0.01, "Ta69": -0.04}, "work_function_eV": 3.34, "d_band_centres_from_the_fermi_level_eV": {"Ta69": -0.01}, "dipole_e_Å": 0.37}, "the free molecule": {"bonded_neighbours_Å": {"Hf97": "12 C at 2.24 to 2.53", "C118": "H120 1.10, H119 1.10, H121 1.10, Hf97 2.24", "H119": "C118 1.10"}, "bader_charges_e": {"Hf97": 2.17, "C118": -0.46, "H119": -0.03}, "homo_lumo_gap_eV": {"r²SCAN+rVV10": 4.42}}, "the bound molecule": {"bonded_neighbours_Å": {"Ta69": "N53 2.18, N85 2.19, N81 2.20, N84 2.23, N88 2.31, C118 2.72", "Hf97": "12 C at 2.26 to 2.53", "C118": "H121 1.09, H120 1.10, H119 1.10, Hf97 2.26, Ta69 2.72", "H119": "C118 1.10"}, "bader_charges_e": {"Ta69": 1.92, "Hf97": 2.17, "C118": -0.54, "H119": -0.03, "sum over the atoms from the gas": -0.02}, "moments_muB": {"cell": 0.43, "Ta69": 0.0, "Hf97": 0.0, "C118": 0.0, "H119": 0.0}, "work_function_eV": 2.38, "dipole_e_Å": 1.16}}, "vibrations": {"method": "r²SCAN+rVV10, harmonic, with imaginary wavenumbers written as negative", "moving_atoms": "C12H16Hf", "zero_point_energy_less_the_reactants_eV": 0.02, "wavenumbers_per_cm": [3240, 3236, 3229, 3227, 3221, 3219, 3215, 3211, 3171, 3171, 3103, 3103, 3042, 3041, 2902, 2896, 1469, 1468, 1466, 1465, 1437, 1434, 1412, 1404, 1395, 1394, 1390, 1389, 1287, 1285, 1149, 1147, 1089, 1086, 1085, 1077, 1040, 1036, 1035, 1031, 1028, 1021, 927, 923, 916, 904, 866, 860, 858, 857, 832, 831, 827, 825, 819, 815, 783, 776, 628, 627, 622, 619, 600, 559, 483, 463, 300, 297, 292, 289, 264, 251, 240, 231, 215, 185, 158, 141, 126, 99, 57, 54, 42, 41, 25, 23, 15]}, "positions_Å": "N53 7.73 4.46 8.07; Ta65 4.71 4.57 10.24; Ta69 7.73 4.75 10.24; N81 6.15 6.25 10.53; N84 6.30 3.07 10.55; N85 9.33 6.24 10.35; N88 9.34 3.10 10.34; Hf97 6.25 4.69 14.58; C98 5.05 6.82 15.14; C99 5.55 6.27 16.34; C100 6.97 6.33 16.29; C101 7.33 6.91 15.05; C102 6.15 7.21 14.34; H103 4.01 6.91 14.87; H104 4.96 5.90 17.17; H105 7.65 6.01 17.06; H106 8.34 7.09 14.70; H107 6.09 7.64 13.35; C108 7.00 3.09 16.32; C109 5.58 3.04 16.31; C110 5.18 2.46 15.08; C111 6.34 2.17 14.34; C112 7.47 2.55 15.10; H113 7.62 3.46 17.13; H114 4.93 3.36 17.10; H115 4.16 2.29 14.76; H116 6.36 1.74 13.34; H117 8.50 2.46 14.79; C118 7.83 4.74 12.96; H119 7.41 5.58 12.38; H120 7.75 3.76 12.47; H121 8.88 4.95 13.17; C122 4.64 4.63 12.99; H123 3.60 4.41 13.22; H124 5.05 3.79 12.40; H125 4.70 5.60 12.49"}, "notes_on_the_binding": ["In optB88-vdW the atoms' moments differ much from r²SCAN+rVV10's in the surface alone and the bound molecule.", "In rev-vdW-DF2 the atoms' moments differ much from r²SCAN+rVV10's in the surface alone and the bound molecule.", "In RPBE the atoms' moments differ much from r²SCAN+rVV10's in the surface alone and the bound molecule."], "reactions": [{"sort": "a reaction in which its Hf–C bond parts", "equation": "HfCp₂Me₂ → HfC₁₁H₁₃* + CH₃*", "reacting_bonds": {"where_the_path's_search_began": "as in a pose that reacted while it was relaxed", "bonds_to_break": ["Hf97–C122"], "pairs_that_the_search_drew_together": ["C122–Ta65", "Hf97–H121"]}, "outcome": "One saddle was found on the path.", "doubts": ["Some of these results are doubtful; see the notes after them."], "values": [{"quantity": "energy of the highest saddle, from the reactants apart", "eV": {"r²SCAN+rVV10": -2.03, "optB88-vdW": -1.73, "rev-vdW-DF2": -1.57, "RPBE": 0.93}, "agreement": "The slab's 3 methods with dispersion agree on the sign, and span 0.46 eV, or 23% of r²SCAN+rVV10's value. RPBE, without dispersion, has the opposite sign to r²SCAN+rVV10."}, {"quantity": "largest rise to a saddle on the path itself", "definition": "The energy of the saddle less that of the path's start. It isn't that of the equation as written, since other bonds have changed too (in the path's start, Ta70–C118, N81–Hf97 and Hf97–H123 formed, and Hf97–C118 parted).", "eV": {"r²SCAN+rVV10": 0.12, "optB88-vdW": 0.14, "rev-vdW-DF2": 0.11, "RPBE": 0.19}, "agreement": "The slab's 3 methods with dispersion span 0.03 eV, or 25% of r²SCAN+rVV10's value."}, {"quantity": "reaction energy with all the products on the surface, from the reactants apart", "eV": {"r²SCAN+rVV10": -2.2, "optB88-vdW": -1.92, "rev-vdW-DF2": -1.73, "RPBE": 0.67}, "agreement": "The slab's 3 methods with dispersion agree on the sign, and span 0.47 eV, or 21% of r²SCAN+rVV10's value. RPBE, without dispersion, has the opposite sign to r²SCAN+rVV10."}], "notes": ["In optB88-vdW the atoms' moments differ much from r²SCAN+rVV10's in the surface before the step, the path's start, the saddle and the path's end.", "In rev-vdW-DF2 the atoms' moments differ much from r²SCAN+rVV10's in the surface before the step, the path's start, the saddle and the path's end.", "In RPBE the atoms' moments differ much from r²SCAN+rVV10's in the surface before the step, the path's start, the saddle and the path's end."], "states": [{"state": "the path's start", "is": "a minimum", "energy_eV": -2.15, "lengths_Å": {"Hf97–C122": 2.34, "C122–Ta65": 2.45, "Hf97–H121": 2.73}, "bonded_neighbours_Å": {"Ta65": "N84 2.22, N81 2.25, N93 2.26, N49 2.27, N96 2.34, C122 2.45", "Hf97": "N81 2.07, H123 2.22, 11 C at 2.34 to 2.65", "H121": "C118 1.09", "C122": "H124 1.09, H125 1.09, H123 1.11, Hf97 2.34, Ta65 2.45"}, "bader_charges_e": {"Ta65": 1.81, "Hf97": 2.19, "H121": -0.09, "C122": -0.57, "sum over the atoms from the gas": -0.13}, "moments_muB": {"cell": -0.84, "Ta65": 0.0, "Hf97": 0.0, "H121": 0.0, "C122": 0.0}, "work_function_eV": 2.49, "dipole_e_Å": 1.03, "other_bonds_since_the_reactants": "Ta70–C118, N81–Hf97 and Hf97–H123 formed, and Hf97–C118 parted"}, {"state": "the saddle", "is": "a saddle", "energy_eV": -2.03, "lengths_Å": {"Hf97–C122": 2.65, "C122–Ta65": 2.38, "Hf97–H121": 2.44}, "imaginary_wavenumber_per_cm": 58, "bonded_neighbours_Å": {"Ta65": "N81 2.18, N84 2.22, N93 2.26, N49 2.29, N96 2.33, C122 2.38", "Hf97": "N81 2.05, 12 C at 2.53 to 2.70", "H121": "C118 1.09", "C122": "H124 1.10, H125 1.10, H123 1.10, Ta65 2.38, Hf97 2.65"}, "bader_charges_e": {"Ta65": 1.88, "Hf97": 2.22, "H121": -0.05, "C122": -0.52, "sum over the atoms from the gas": -0.12}, "moments_muB": {"cell": -0.71, "Ta65": 0.0, "Hf97": 0.0, "H121": 0.0, "C122": 0.0}, "work_function_eV": 2.49, "dipole_e_Å": 1.02, "other_bonds_since_the_reactants": "Ta70–C118 and N81–Hf97 formed, and Hf97–C118 parted"}, {"state": "the path's end", "is": "a minimum", "energy_eV": -2.2, "lengths_Å": {"Hf97–C122": 3.45, "C122–Ta65": 2.27, "Hf97–H121": 2.24}, "bonded_neighbours_Å": {"Ta65": "N84 2.23, N93 2.25, N96 2.27, N81 2.28, N49 2.35, C122 2.27", "Hf97": "N81 2.08, H121 2.24, 11 C at 2.33 to 2.62", "H121": "C118 1.11, Hf97 2.24", "C122": "H123 1.09, H124 1.10, H125 1.10, Ta65 2.27"}, "bader_charges_e": {"Ta65": 1.95, "Hf97": 2.19, "H121": -0.03, "C122": -0.39, "sum over the atoms from the gas": -0.13}, "moments_muB": {"cell": 0.9, "Ta65": 0.01, "Hf97": 0.0, "H121": 0.0, "C122": 0.0}, "work_function_eV": 2.51, "dipole_e_Å": 1.01, "other_bonds_since_the_reactants": "Ta70–C118 and N81–Hf97 formed"}], "vibrations_at_its_top": {"method": "r²SCAN+rVV10, harmonic, with imaginary wavenumbers written as negative", "moving_atoms": "C12H16HfN2", "zero_point_energy_less_the_reactants_eV": 0.07, "wavenumbers_per_cm": [3245, 3242, 3240, 3240, 3227, 3222, 3214, 3208, 3073, 3046, 3042, 3037, 3036, 3030, 2965, 2962, 1466, 1464, 1462, 1459, 1446, 1441, 1427, 1423, 1399, 1395, 1392, 1388, 1276, 1273, 1210, 1204, 1150, 1149, 1086, 1077, 1074, 1071, 1032, 1030, 1028, 1024, 963, 954, 932, 926, 893, 885, 863, 856, 839, 837, 834, 831, 822, 808, 642, 622, 619, 617, 616, 616, 613, 551, 538, 525, 476, 468, 445, 441, 412, 377, 346, 332, 326, 303, 297, 277, 259, 243, 223, 215, 210, 208, 157, 112, 103, 92, 87, 58, 55, 45, -61]}, "positions_Å": {"the saddle": "N49 4.61 4.84 8.10; Ta65 4.77 4.73 10.38; Ta70 7.66 7.65 10.41; N81 6.22 6.18 11.13; N84 6.25 3.08 10.51; N93 3.06 6.21 10.36; N96 3.12 3.09 10.31; Hf97 6.20 6.17 13.19; C98 3.82 7.02 13.81; C99 4.57 6.90 14.99; C100 5.60 7.88 14.95; C101 5.46 8.60 13.75; C102 4.37 8.06 13.03; H103 2.96 6.43 13.54; H104 4.38 6.20 15.79; H105 6.33 8.07 15.72; H106 6.08 9.42 13.42; H107 3.86 8.56 12.21; C108 7.78 5.48 15.05; C109 6.78 4.48 14.97; C110 6.96 3.77 13.78; C111 8.07 4.33 13.09; C112 8.58 5.38 13.89; H113 7.93 6.18 15.86; H114 6.02 4.28 15.72; H115 6.38 2.93 13.42; H116 8.60 3.86 12.27; H117 9.44 5.98 13.65; C118 8.12 8.00 12.70; H119 8.00 9.09 12.61; H120 9.19 7.79 12.61; H121 7.91 7.81 13.75; C122 4.32 4.37 12.70; H123 4.50 4.56 13.76; H124 4.45 3.28 12.62; H125 3.25 4.57 12.58", "the path's end": "N49 4.63 4.84 8.07; Ta65 4.69 4.67 10.42; Ta70 7.67 7.65 10.39; N81 6.20 6.16 11.25; N84 6.25 3.08 10.54; N93 3.05 6.21 10.38; N96 3.10 3.07 10.28; Hf97 6.58 6.56 13.25; C98 4.13 7.12 13.90; C99 4.92 7.16 15.07; C100 5.82 8.25 14.95; C101 5.58 8.88 13.71; C102 4.53 8.18 13.06; H103 3.34 6.41 13.68; H104 4.84 6.50 15.91; H105 6.54 8.56 15.68; H106 6.09 9.75 13.32; H107 3.95 8.57 12.22; C108 7.84 5.59 15.19; C109 6.79 4.68 14.88; C110 7.09 4.06 13.66; C111 8.31 4.59 13.18; C112 8.77 5.54 14.13; H113 7.91 6.21 16.07; H114 5.93 4.46 15.50; H115 6.50 3.32 13.15; H116 8.89 4.22 12.34; H117 9.68 6.11 14.06; C118 8.26 8.10 12.73; H119 8.15 9.16 12.53; H120 9.31 7.83 12.56; H121 8.16 8.04 13.83; C122 4.15 4.20 12.57; H123 4.62 4.68 13.43; H124 4.27 3.12 12.73; H125 3.07 4.39 12.68"}, "notes_on_the_results": {"doubts": ["By the path's start, Ta70–C118, N81–Hf97 and Hf97–H123 formed, and Hf97–C118 parted too. The energies include that.", "The single point of the surface before the step has a force of 0.10 eV/Å, where the run that made its structure had 0.03. That run had no spin, and the single point has moments.", "The single point of the path's start has a force of 0.13 eV/Å, where the run that made its structure had 0.03. That run had no spin, and the single point has moments.", "The single point of the saddle has a force of 0.10 eV/Å, where the run that made its structure had 0.02. That run had no spin, and the single point has moments.", "The single point of the path's end has a force of 0.10 eV/Å, where the run that made its structure had 0.02. That run had no spin, and the single point has moments."]}}, {"sort": "scission of its Hf–Me bond", "equation": "HfCp₂Me₂ → Hf(C₅H₅)₂Me* + Me*", "reacting_bonds": {"where_the_path's_search_began": "with the molecule's Hf brought to an N atom bonded to five Ta, and its C to a Ta atom bonded to five N", "bonds_to_break": ["Hf97–C122"], "pairs_that_the_search_drew_together": ["Hf97–N90", "C122–Ta75"]}, "outcome": "One saddle was found on the path.", "doubts": ["Some of these results are doubtful; see the notes after them."], "values": [{"quantity": "barrier, from the bound molecule to the highest saddle", "eV": {"r²SCAN+rVV10": 0.08, "optB88-vdW": 0.18, "rev-vdW-DF2": 0.21, "RPBE": 0.48}, "agreement": "The slab's 3 methods with dispersion span 0.13 eV, about a value near zero."}, {"quantity": "energy of the highest saddle, from the reactants apart", "eV": {"r²SCAN+rVV10": -1.14, "optB88-vdW": -0.94, "rev-vdW-DF2": -0.81, "RPBE": 0.95}, "agreement": "The slab's 3 methods with dispersion agree on the sign, and span 0.33 eV, or 29% of r²SCAN+rVV10's value. RPBE, without dispersion, has the opposite sign to r²SCAN+rVV10."}, {"quantity": "reaction energy with all the products on the surface, from the reactants apart", "eV": {"r²SCAN+rVV10": -2.17, "optB88-vdW": -1.86, "rev-vdW-DF2": -1.64, "RPBE": 0.76}, "agreement": "The slab's 3 methods with dispersion agree on the sign, and span 0.53 eV, or 24% of r²SCAN+rVV10's value. RPBE, without dispersion, has the opposite sign to r²SCAN+rVV10."}], "notes": ["Where two minima follow each other on the path, the saddle between them wasn't located. They can differ in conformation or in bonding.", "In the potential, 3 of the 18 paths that were found reached the product with no saddle.", "In optB88-vdW the atoms' moments differ much from r²SCAN+rVV10's in the surface before the step, the path's start, the saddle, intermediate 1 and the path's end.", "In rev-vdW-DF2 the atoms' moments differ much from r²SCAN+rVV10's in the surface before the step, the path's start, the saddle, intermediate 1 and the path's end.", "In RPBE the atoms' moments differ much from r²SCAN+rVV10's in the surface before the step, the path's start, the saddle, intermediate 1 and the path's end."], "states": [{"state": "the saddle", "is": "a saddle", "energy_eV": -1.14, "lengths_Å": {"Hf97–C122": 2.3, "Hf97–N90": 3.3, "C122–Ta75": 2.72}, "imaginary_wavenumber_per_cm": 51, "bonded_neighbours_Å": {"Ta75": "N59 2.16, N90 2.19, N86 2.22, N91 2.23, N87 2.31, H124 2.26, C122 2.72", "N90": "Ta79 2.14, Ta74 2.14, Ta75 2.19, Ta78 2.20, Ta47 2.50", "Hf97": "12 C at 2.30 to 2.56", "C122": "H125 1.10, H123 1.10, H124 1.10, Hf97 2.30, Ta75 2.72"}, "bader_charges_e": {"Ta75": 1.89, "N90": -1.71, "Hf97": 2.16, "C122": -0.5, "sum over the atoms from the gas": -0.09}, "moments_muB": {"cell": -0.23, "Ta75": 0.0, "N90": 0.0, "Hf97": 0.0, "C122": 0.0}, "work_function_eV": 2.58, "dipole_e_Å": 1.03, "other_bonds_since_the_reactants": "Ta75–H124, Ta78–C118 and Ta78–H120 formed"}, {"state": "the path's end", "is": "a minimum", "energy_eV": -2.17, "lengths_Å": {"Hf97–C122": 3.44, "Hf97–N90": 2.07, "C122–Ta75": 2.26}, "bonded_neighbours_Å": {"Ta75": "N91 2.22, N86 2.24, N87 2.25, N90 2.28, N59 2.36, C122 2.26", "N90": "Hf97 2.07, Ta74 2.19, Ta79 2.24, Ta78 2.26, Ta75 2.28", "Hf97": "N90 2.07, H121 2.22, 11 C at 2.34 to 2.65", "C122": "H124 1.09, H125 1.10, H123 1.10, Ta75 2.26"}, "bader_charges_e": {"Ta75": 1.98, "N90": -1.71, "Hf97": 2.19, "C122": -0.39, "sum over the atoms from the gas": -0.13}, "moments_muB": {"cell": -0.73, "Ta75": 0.0, "N90": 0.0, "Hf97": 0.0, "C122": 0.0}, "work_function_eV": 2.49, "dipole_e_Å": 1.02, "other_bonds_since_the_reactants": "Ta78–C118 and Hf97–H121 formed"}], "notes_on_the_results": {"doubts": ["Another proposed path, which might be lower, came to nothing in DFT. It reacted in another way first.", "The single point of the surface before the step has a force of 0.10 eV/Å, where the run that made its structure had 0.03. That run had no spin, and the single point has moments.", "The single point of the path's start has a force of 0.22 eV/Å, where the run that made its structure had 0.02. That run had no spin, and the single point has moments.", "The single point of the saddle has a force of 0.20 eV/Å, where the run that made its structure had 0.02. That run had no spin, and the single point has moments.", "The single point of intermediate 1 has a force of 0.10 eV/Å, where the run that made its structure had 0.02. That run had no spin, and the single point has moments.", "The single point of the path's end has a force of 0.10 eV/Å, where the run that made its structure had 0.02. That run had no spin, and the single point has moments."]}}, {"sort": "scission of one of its C–H bonds on the face's metal atoms", "equation": "HfCp₂Me₂ → C₁₂H₁₅Hf* + H*, by C–H scission, on the face's metal atoms", "reacting_bonds": {"where_the_path's_search_began": "at a C bonded to two C, one H and one Hf, over one Ta atom", "bonds_to_break": ["C98–H103"], "pairs_that_the_search_drew_together": ["H103–Ta71", "C98–Ta71"]}, "outcome": "One saddle was found on the path. The product has a lower form, which a learned potential found and DFT relaxed, and the way to it wasn't calculated. The reaction energy is that form's.", "doubts": ["Some of these results are doubtful; see the notes after them."], "values": [{"quantity": "barrier, from the bound molecule to the highest saddle", "eV": {"r²SCAN+rVV10": 1.02, "optB88-vdW": 1.14, "rev-vdW-DF2": 1.1, "RPBE": 1.64}, "agreement": "The slab's 3 methods with dispersion span 0.12 eV, or 12% of r²SCAN+rVV10's value."}, {"quantity": "energy of the highest saddle, from the reactants apart", "eV": {"r²SCAN+rVV10": -0.21, "optB88-vdW": 0.01, "rev-vdW-DF2": 0.08, "RPBE": 2.12}, "agreement": "The slab's 3 methods with dispersion disagree on the sign, and span 0.29 eV, or 138% of r²SCAN+rVV10's value. RPBE, without dispersion, has the opposite sign to r²SCAN+rVV10."}, {"quantity": "reaction energy with all the products on the surface, from the reactants apart", "eV": {"r²SCAN+rVV10": -2.41, "optB88-vdW": -2.21, "rev-vdW-DF2": -2.02, "RPBE": -0.35}, "agreement": "The slab's 3 methods with dispersion agree on the sign, and span 0.39 eV, or 16% of r²SCAN+rVV10's value. RPBE, without dispersion, has the same sign as r²SCAN+rVV10."}], "notes": ["In optB88-vdW the atoms' moments differ much from r²SCAN+rVV10's in the surface before the step, the path's start, the saddle, the path's end and the settled product.", "In rev-vdW-DF2 the atoms' moments differ much from r²SCAN+rVV10's in the surface before the step, the path's start, the saddle, the path's end and the settled product.", "In RPBE the atoms' moments differ much from r²SCAN+rVV10's in the surface before the step, the path's start, the saddle, the path's end and the settled product."], "states": [{"state": "the saddle", "is": "a saddle", "energy_eV": -0.21, "lengths_Å": {"C98–H103": 1.41, "H103–Ta71": 1.9, "C98–Ta71": 2.3}, "imaginary_wavenumber_per_cm": 807, "bonded_neighbours_Å": {"Ta71": "H103 1.90, N82 2.18, N83 2.19, N87 2.35, N55 2.38, N86 2.43, C98 2.30", "C98": "H103 1.41, C99 1.45, C102 1.46, Ta71 2.30, Hf97 2.42", "H103": "C98 1.41, Ta71 1.90, Ta67 2.18"}, "bader_charges_e": {"Ta71": 1.85, "C98": -0.47, "H103": -0.13, "sum over the atoms from the gas": -0.77}, "moments_muB": {"cell": 0.51, "Ta71": -0.01, "C98": 0.0, "H103": 0.01}, "work_function_eV": 2.57, "dipole_e_Å": 0.98, "other_bonds_since_the_reactants": "Ta67–H103, Ta72–C118, Ta75–C122, Ta75–H125, Hf97–H120 and Hf97–H121 formed"}, {"state": "the settled product", "bonded_neighbours_Å": {"Ta71": "N83 2.21, N82 2.22, N87 2.22, N86 2.31, N55 2.32, C98 2.22", "C98": "C102 1.43, C99 1.44, Ta71 2.22, Hf97 2.50", "H103": "Ta67 1.79"}, "bader_charges_e": {"Ta71": 2.03, "C98": -0.47, "H103": -0.49}, "moments_muB": {"cell": 1.1, "Ta71": 0.0, "C98": 0.0, "H103": 0.0}, "work_function_eV": 2.98, "dipole_e_Å": 0.62}], "notes_on_the_results": {"doubts": ["Another proposed path, which might be lower, came to nothing in DFT. The path has a hump, at which no saddle was found.", "The single point of the surface before the step has a force of 0.10 eV/Å, where the run that made its structure had 0.03. That run had no spin, and the single point has moments.", "The single point of the path's start has a force of 0.17 eV/Å, where the run that made its structure had 0.02. That run had no spin, and the single point has moments.", "The single point of the saddle has a force of 0.19 eV/Å, where the run that made its structure had 0.02. That run had no spin, and the single point has moments.", "The single point of the path's end has a force of 0.22 eV/Å, where the run that made its structure had 0.02. That run had no spin, and the single point has moments.", "The single point of the settled product has a force of 0.24 eV/Å, where the run that made its structure had 0.02. That run had no spin, and the single point has moments."]}}], "other_sorts_that_were_searched": [{"sort": "scission of one of its C–H bonds at the face's N", "equation": "HfCp₂Me₂ → C₁₂H₁₅Hf* + H*, by C–H scission, with the H going to the face's N", "outcome": "The potential ranked it behind those above, so DFT didn't follow it."}, {"sort": "scission of its Hf–C₅H₅ bond", "equation": "HfCp₂Me₂ → Hf(C₅H₅)Me₂* + C₅H₅*", "outcome": "The potential ranked it behind those above, so DFT didn't follow it."}], "rates": {"about": "Rates are by transition-state theory, from each named method's energies on r²SCAN+rVV10's structures, with a value for each temperature. The spread is the range of the methods' logarithms. rev-vdW-DF2 and optB88-vdW are close kin, so their agreement shows little. Gases are ideal, with their translation, rigid rotation, symmetry number and spin. Calculated vibrations are r²SCAN+rVV10's harmonic ones, of the whole molecule and of the surface's light atoms that it engages. A small imaginary one counts as real, and any under 50 cm⁻¹ is raised to that. Estimated vibrations come from a rule of ours, which turns a gas's rigid motions into soft vibrations and is fitted to calculated ones, so their prefactors are only typical ones. On 919 calculated states, most of them outside that fit, it misses the free energy's thermal part by 12% on average (about 13-fold in a rate at 280 °C), and by far more with bulky ligands, so it's shifted to match a like calculated state where there is one. Every site is taken to cover 0.2 nm², to match the calculated one, to ignore its neighbours and to trap each molecule that strikes it while it's empty. Desorption follows from that by detailed balance. “At once” marks a constant over kT/h, about 10¹³ s⁻¹, where this theory fails and no spread is given. A reaction's rate is how fast an unreacted site is converted for good, if that were its only reaction. A product can fall back until its by-product leaves, or until a further step uses it up, which is assumed to take a second. Only the time that a site spends unreacted is counted, so a rate can exceed that step's. An H atom that splits off an arriving molecule on a metal is assumed not to return. The rate includes the wait for a molecule, so it can't exceed the collisions, and methods that all reach that limit may still differ on the barrier. Tunnelling, other conformers and a weakly bound molecule's free gliding are left out, so the spread isn't the whole error. These are single steps on an ideal face, and not rates of growth.", "celsius": [150, 250, 350, 450], "gas_pressure_Pa": 10, "log10_collisions_with_a_site_per_second": [4.1, 4.1, 4.1, 4.0], "the_whole_molecule": {"vibrations": "calculated", "entropy_of_adsorption_J_per_mol_K_at_250_C_and_1_bar": -190, "desorption": {"log10_prefactor_per_second_at_250_C": 17.8, "arrhenius_activation_energy_eV_at_250_C": {"r²SCAN+rVV10": 1.13, "rev-vdW-DF2": 0.92, "optB88-vdW": 1.03}, "log10_rate_constant_per_second": {"r²SCAN+rVV10": [4.4, 7.0, 8.7, 9.9], "rev-vdW-DF2": [6.8, 9.0, 10.4, 11.4], "optB88-vdW": [5.6, 7.9, 9.5, 10.6], "spread": [2.4, 2.0, 1.7, 1.5]}}, "log10_share_of_sites_taken_if_it_did_not_react": {"r²SCAN+rVV10": [-0.4, -2.9, -4.6, -5.9], "rev-vdW-DF2": [-2.7, -4.9, -6.3, -7.3], "optB88-vdW": [-1.4, -3.8, -5.4, -6.6], "spread": [2.3, 2.0, 1.7, 1.4]}}, "reactions": [{"equation": "HfCp₂Me₂ → HfC₁₁H₁₃* + CH₃*", "note": "By r²SCAN+rVV10 at 350 °C its product mostly falls back, so its rate rests on the assumed further step, and would be higher if that is quicker.", "vibrations": "calculated", "over_its_transition_state_from_the_bound_molecule": {"log10_rate_constant_per_second": {"r²SCAN+rVV10": ["at once", "at once", "at once", "at once"], "rev-vdW-DF2": ["at once", "at once", "at once", "at once"], "optB88-vdW": ["at once", "at once", "at once", "at once"]}}, "log10_reverse_rate_constant_per_second": {"r²SCAN+rVV10": [10.1, 10.5, 10.8, 11.0], "rev-vdW-DF2": [10.2, 10.6, 10.9, 11.1], "optB88-vdW": [9.9, 10.3, 10.6, 10.9], "spread": [0.3, 0.3, 0.3, 0.2]}, "log10_rate_of_first_reaching_its_product_per_site_per_second": {"r²SCAN+rVV10": [4.1, 4.1, 4.1, 4.0], "rev-vdW-DF2": [4.1, 4.1, 4.1, 4.0], "optB88-vdW": [4.1, 4.1, 4.1, 4.0], "spread": [0.0, 0.0, 0.0, 0.0]}, "log10_rate_per_site_per_second_if_it_were_the_only_reaction": {"r²SCAN+rVV10": [4.1, 4.0, 1.4, -0.9], "rev-vdW-DF2": [3.7, 0.1, -2.4, -4.2], "optB88-vdW": [4.1, 2.0, -0.9, -2.9], "spread": [0.4, 3.9, 3.8, 3.3]}}, {"equation": "HfCp₂Me₂ → Hf(C₅H₅)₂Me* + Me*", "note": "By r²SCAN+rVV10 at 350 °C its product mostly falls back, so its rate rests on the assumed further step, and would be higher if that is quicker.", "vibrations": "calculated and estimated", "over_its_transition_state_from_the_bound_molecule": {"log10_prefactor_per_second_at_250_C": 10.4, "log10_rate_constant_per_second": {"r²SCAN+rVV10": [9.3, 9.5, 9.6, 9.7], "rev-vdW-DF2": [7.8, 8.3, 8.6, 8.9], "optB88-vdW": [8.1, 8.6, 8.8, 9.1], "spread": [1.5, 1.2, 1.0, 0.8]}}, "log10_rate_per_site_per_second_if_it_were_the_only_reaction": {"r²SCAN+rVV10": [4.1, 3.9, 1.2, -1.1], "rev-vdW-DF2": [2.9, -0.7, -3.1, -4.8], "optB88-vdW": [4.1, 1.4, -1.4, -3.3], "spread": [1.2, 4.6, 4.3, 3.7]}}, {"equation": "HfCp₂Me₂ → C₁₂H₁₅Hf* + H*, by C–H scission, on the face's metal atoms", "vibrations": "calculated and estimated", "over_its_transition_state_from_the_bound_molecule": {"log10_prefactor_per_second_at_250_C": 10.4, "log10_rate_constant_per_second": {"r²SCAN+rVV10": [-1.2, 1.0, 2.5, 3.6], "rev-vdW-DF2": [-2.2, 0.2, 1.8, 3.0], "optB88-vdW": [-2.6, -0.1, 1.6, 2.8], "spread": [1.4, 1.1, 0.9, 0.8]}}, "log10_rate_per_site_per_second_if_it_were_the_only_reaction": {"r²SCAN+rVV10": [-1.6, -1.9, -2.1, -2.3], "rev-vdW-DF2": [-4.9, -4.7, -4.5, -4.3], "optB88-vdW": [-4.1, -4.0, -3.9, -3.8], "spread": [3.3, 2.8, 2.4, 2.0]}}]}, "notes_on_the_results": {"doubts": ["One of its paths starts from a minimum at about -2.2 eV in r²SCAN+rVV10, which lies below the bound molecule but wasn't counted as whole. A molecule that settles there is held more firmly, and may face higher barriers, than is given.", "The single point of the surface alone has a force of 0.10 eV/Å, where the run that made its structure had 0.03. That run had no spin, and the single point has moments.", "The single point of the bound molecule has a force of 0.15 eV/Å, where the run that made its structure had 0.02. That run had no spin, and the single point has moments."]}, "run_times": ["placing of the adsorbate's starts, by geometry alone: 8 s on 4 vCPUs (Intel Xeon).", "relaxations with a learned potential, and not DFT, 2 runs (125 atoms): 2 to 33 s each on one shared H100.", "anneals by molecular dynamics, and relaxations with a learned potential, and not DFT, 4 runs (125 atoms): 19 to 61 s each on one shared H100.", "search for poses with the learned potential PET-MAD-S 1.6.0 and D3 (125 atoms): 1,032 s on 16 vCPUs (AMD EPYC).", "r²SCAN+rVV10 relaxation, with the learned potential PET-MAD choosing the steps, 9 runs (96 to 125 atoms): 373 to 5,306 s each on 16 vCPUs (AMD EPYC, Intel Xeon).", "r²SCAN+rVV10 single point, with a search for lower electronic states, 14 runs (96 to 125 atoms): 3,240 to 17,072 s each on 32 vCPUs (AMD EPYC, Intel Xeon).", "r²SCAN+rVV10 relaxation of a molecule in the DFT code, with the learned potential PET-MAD choosing the steps (29 atoms): 40 s on 16 vCPUs (AMD EPYC).", "r²SCAN+rVV10 single point of a molecule in the DFT code, with a search for lower electronic states (29 atoms): 32 s on 16 vCPUs (AMD EPYC).", "search for the step's paths with the learned potential PET-MAD and D3(BJ), 4 runs (125 atoms): 2,435 to 7,950 s each on 32 vCPUs (AMD EPYC, Intel Xeon).", "r²SCAN+rVV10 search for saddles and their ends in the DFT code, with the learned potential PET-MAD choosing the steps, 3 runs (125 atoms): 5,270 to 43,453 s each on 32 vCPUs (AMD EPYC, Intel Xeon).", "rev-vdW-DF2 single point of a molecule in the DFT code, with a search for lower electronic states (29 atoms): 27 s on 16 vCPUs (AMD EPYC).", "optB88-vdW single point of a molecule in the DFT code, with a search for lower electronic states (29 atoms): 31 s on 16 vCPUs (AMD EPYC).", "RPBE single point of a molecule in the DFT code, with a search for lower electronic states (29 atoms): 18 s on 16 vCPUs (AMD EPYC).", "rev-vdW-DF2 single point, with a search for lower electronic states, 13 runs (96 to 125 atoms): 455 to 2,824 s each on 32 vCPUs (AMD EPYC, Intel Xeon).", "optB88-vdW single point, with a search for lower electronic states, 13 runs (96 to 125 atoms): 409 to 2,127 s each on 32 vCPUs (AMD EPYC, Intel Xeon).", "RPBE single point, with a search for lower electronic states, 13 runs (96 to 125 atoms): 364 to 5,698 s each on 32 vCPUs (AMD EPYC, Intel Xeon).", "r²SCAN+rVV10 search for saddles and their ends in the DFT code, with the learned potential PET-MAD choosing the steps, 2 runs (125 atoms): 5,288 to 24,404 s each on 16 vCPUs (Intel Xeon).", "r²SCAN+rVV10 force constants by finite differences in the DFT code, 34 runs (29 to 125 atoms): 1,228 to 5,908 s each on 16 vCPUs (AMD EPYC, Intel Xeon)."]}